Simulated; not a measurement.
{"formula": "C12H12Cl4N2Pt", "space_group": "P-1", "property": "refractive index and optical absorption", "method": {"name": "r²SCAN+rVV10 by independent particles, moved to HSE06's gap, without excitons, local fields, phonons or spin–orbit coupling", "program": "dft", "known_error": "In our tests on three crystals of molecules or rare-gas atoms the refractive index was 6 to 9% too high, partly because their relaxed cells are denser than the measured ones."}, "notes": ["If p, d or f levels of Pt form a band edge, spin–orbit coupling mixes them, which can brighten a weak or forbidden transition, though not one that parity forbids, and can shrink the spread between polarisations.", "The onsets rest on HSE06's gap, which is too narrow in such crystals, and leave out excitons, which lower a real edge and so take back much of that error, or reverse it. In our two tests, that gap lay 0.3 and 0.4 eV above the measured edge of absorption.", "The remaining notes are on the crystal's structure and ground state.", "With spin–orbit coupling a gap in r²SCAN+rVV10 is usually too narrow, so it needn't be nearer the real one than the gap without."], "caution": "Some of these results are doubtful; see the notes after them.", "structure": {"cell": {"a": 6.77, "b": 7.532, "c": 7.793, "alpha": 97.24, "beta": 110.62, "gamma": 104.28}, "sites": [["N", "2i", 0.2638, 0.7645, 0.7551], ["H", "2i", 0.0839, 0.5786, 0.1656], ["H", "2i", 0.2077, 0.2454, 0.5811], ["H", "2i", 0.1996, 0.9134, 0.5476], ["H", "2i", 0.3202, 0.6054, 0.953], ["H", "2i", 0.4314, 0.8352, 0.8041], ["H", "2i", 0.4531, 0.6419, 0.377], ["Pt", "1a", 0, 0, 0], ["C", "2i", 0.0293, 0.4654, 0.2277], ["C", "2i", 0.1004, 0.2812, 0.4598], ["C", "2i", 0.1242, 0.8091, 0.6087], ["C", "2i", 0.1827, 0.421, 0.377], ["C", "2i", 0.1934, 0.6317, 0.8381], ["C", "2i", 0.4167, 0.5225, 0.4385], ["Cl", "2i", 0.2535, 0.2172, 0.9344], ["Cl", "2i", 0.2913, 0.9617, 0.2443]], "relaxed_in": "r²SCAN+rVV10", "starting_structure": "a measured one from the Crystallography Open Database"}, "values": {"refractive_index_at_long_wavelengths": 1.95, "electronic_permittivity": 3.81, "refractive_index_at_589_nm": 2.14, "refractive_index_at_589_nm_by_polarisation": {"at 46° from c": 1.73, "at 38° from b": 2.09, "nearly perpendicular to the bc plane": 2.51}, "birefringence_at_long_wavelengths": 0.587, "birefringence_at_589_nm": 0.777, "abbe_number": null, "onset_of_direct_absorption_at_1_per_μm_eV": 2.13, "onset_above_band_gap_eV": 0.05, "onset_of_direct_absorption_at_10_per_μm_eV": 3.47, "direct_absorption_at_589_nm_per_μm": 0.57, "efficiency_of_an_ideal_solar_cell_0.5_μm_thick_by_direct_absorption_percent": 15.0}, "ground_state": {"method": "r²SCAN+rVV10", "program": "dft", "energy_above_hull_meV_per_atom": 188, "magnetic_order": "none"}, "notes_on_the_results": {"notes": ["Every transition is moved up by 1.00 eV, which makes the least direct gap 2.09 eV, as in HSE06. That is also its band gap, to within 0.02 eV.", "The transition across r²SCAN+rVV10's least direct gap, at Γ, is forbidden or nearly so: its Kane energy 2|p|²/m is under 0.01 eV. The first transition at that point whose mean Kane energy is 1 eV or more lies 1.35 eV higher.", "Some polarisation reaches 1 per μm at 2.10 eV, and at 2.65 eV all of them do, a spread of 0.55 eV. The first polarisation lies at 57° from b and the last at 42° from a, 65° apart. In between, the strongest absorption falls back to 1.1 per μm, at 2.22 eV.", "Up to 9 eV, the mean ε₂, smoothed by 0.1 eV, has 5 peaks, of which the lowest in energy and the most prominent are 0.92 at 2.6 eV, 3.8 at 3.6 eV, 2.6 at 5.7 eV and 4.7 at 6.7 eV.", "Light of 589 nm lies above the direct gap, so the index there is the real part of a complex one, which we haven't tested and which can change fast with the wavelength. The mean index rises by 0.0673 from 656 to 486 nm, for an Abbe number of 16.9, which doesn't count, since the crystal absorbs at or near those wavelengths.", "Sunlight (AM1.5G) offers 13.0 mA/cm² above the band gap of 2.07 eV, of which a film 500 nm thick on a mirror, with no reflection at its front, absorbs 9.2. With only the radiative loss of a perfect absorber with that gap, a film's efficiency would be 15.0%.", "Spin–orbit coupling, which is left out, narrows the least direct gap by 0.27 eV, and may move the onsets by as much. The absorption at 589 nm could then be much stronger.", "The remaining notes are on the crystal's structure and ground state.", "In our tests on crystals of molecules, so narrow a gap in r²SCAN+rVV10 was typically 25 to 40% narrower than HSE06's."]}, "run_times": {"this_property": ["HSE06 single point with band energies (31 atoms, 48 k-points, bands at 6 k-points): 32 s on 32 vCPUs (AMD EPYC).", "r²SCAN+rVV10 single point with independent-particle optics (31 atoms, 48 k-points, 144 bands, k·p interpolation between the k-points): 28 s on 16 vCPUs (AMD EPYC).", "r²SCAN+rVV10 single point with independent-particle optics (31 atoms, 48 k-points, 1 k-point for the optics, 44 empty bands): 20 s on 16 vCPUs (AMD EPYC).", "Together these used 30 vCPU-minutes."]}}